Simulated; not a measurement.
{"title": "Selective deposition: a molecule's loss from a full layer of MeSO₃H [methanesulfonic acid] on bare W(110), by H₂ [hydrogen]", "notation": "A star marks what is bound to the surface. Where an atom or a bond is called the face's, it may be the layer's.", "scope": "Only a few sorts of loss were searched, and “the by-product” is whatever leaves the layer. The co-reactant has to react within the layer. Any that splits elsewhere on the metal and diffuses in is left out. No other isomer of what leaves was searched.", "series": [{"series": "Selective deposition: a molecule's loss from a layer of MeSO₃H [methanesulfonic acid] on each surface, by H₂ [hydrogen]", "what_changes": "the surface"}, {"series": "Selective deposition: a molecule's loss from a layer of each inhibitor on bare W(110), by H₂ [hydrogen]", "what_changes": "the inhibitor"}, {"series": "Selective deposition: a molecule's loss from a layer of MeSO₃H [methanesulfonic acid] on bare W(110), by each co-reactant", "what_changes": "the co-reactant"}], "method": {"slab": "The slab was cut from the bulk crystal, with 4 atomic layers. The lowest 2 are held at the bulk's places. Its pattern was then repeated in a wider cell. It carries a layer of CH₃SO₃ from MeSO₃H, held by O–W bonds (MeSO₃H → CH₃SO₃* + ½ H₂), with 9 in the cell, or 6.1 per nm². Learned potentials proposed that packing, and it's full by our own criterion. For each sort of loss up to three molecules were tried, from the half that the potential finds better held (or the nearest pairs, for a disulfide), and the easiest is given. A weaker one may go sooner, and the last ones later. For this record DFT relaxed all but the 42 held atoms of the slab's 156 (W₈₄C₉H₂₇S₉O₂₇), in a periodic cell of 12.94 by 12.94 Å at 118° (1.48 nm²) that is 27.5 Å high.", "dft": "Plane-wave PAW DFT, with a cutoff of 540 eV (around which the plane waves fade out), a 2×2 mesh of k-points shifted from Γ by 0.5 and 0.5 of a step, Gaussian smearing of 0.2 eV and a dipole correction. Each gas is one molecule in a box, at the same cutoff. Structures were converged on r²SCAN+rVV10's own forces, to 0.03 eV/Å unless a doubt says otherwise, by our optimiser, in which a learned potential only chooses the next point. Each energy is then a single point with a search for lower electronic states, magnetic ones included. The values in optB88-vdW, rev-vdW-DF2 and RPBE are such single points on r²SCAN+rVV10's structures, and not those methods' own minima or saddles. RPBE has no dispersion term, so can put a state that dispersion binds, as it does a large adsorbed molecule, far too high.", "search_for_poses": "The bound state is the lowest unreacted one that the searches for reactions met, so only places near the reacting sites were tried.", "search_for_reactions": "The sorts of reaction were chosen by rule, from the molecule's groups and the face's sites. Each was searched with the potential PET-MAD (PET-MAD-S 1.6, learned from r²SCAN without spin), with D3(BJ) added, from many docked starts at a few sites of each kind, by climbing from half-made bonds and by driving them. DFT followed the likeliest paths of the likeliest sorts, going by their tops and by how firmly their products are held. A product is its own path's, and a lower one may lie at another site. A saddle has a negative curvature in DFT, and was followed down on both sides. No barrier was searched for between the gas, the bound state and a path's own start. A lower path, or another reaction altogether, may exist.", "warnings": "The optimiser's points go through the program's interface for dynamics, which can warn of a trajectory's energy whenever the search jumps to an unrelated structure. A real change of electronic state at a given structure shows against its single point, and is then listed as a doubt.", "states": "All of these are r²SCAN+rVV10's, unless a key names another method. An atom's number is its place in the cell, and a bonded neighbour is any atom within about 1.3 times the sum of the covalent radii, which at a saddle can be a mere contact. Energies count from the surface before the step, with any arriving gas far away. An imaginary wavenumber is from DFT's curvature along a direction that the optimiser's model gave, so its size is a lower limit. Where a molecule has no bound empty level, its LUMO is a state of its box. The dipole is the whole cell's, and is positive where its positive end is on top. Lists of vibrations hold the other atoms still, and so can give a smaller imaginary one. Positions are those of the molecule and the atoms that hold it, with the vacuum along +z."}, "known_errors": ["This method's transition states missed our check against measurements: r²SCAN+rVV10 put 18 of 19, mostly of small molecules on silicon and metals, lower against the gas than experiments do, and was off by 0.38 eV on average (76% of their mean size, or 3.7 decades in a rate at 250 °C), and rev-vdW-DF2 by 0.30 eV (59%). A second check judged r²SCAN+rVV10's mean errors by pass marks that we fixed beforehand. Its measurements are mostly of small molecules, and its desorptions mostly of weakly bound ones, near 200 K. The 55 free-energy barriers to desorption from metals were 22% off, mostly too high, which passes, but is no better than guessing one value for all (rev-vdW-DF2 was 30% off, mostly too low, and misses). Without Au and Ag r²SCAN+rVV10's error is 32%, which would miss. The 31 on bare oxides and graphite were 18% off, which passes (rev-vdW-DF2 was 29% off, and misses). The 20 prefactors of desorption were 1.5 decades off, mostly too high, which only just passes, but is no better than guessing one value for all. The 16 free-energy barriers to a first reaction on metals were 26% off, mostly too low, which misses (rev-vdW-DF2 was 26% off, mostly too low, and misses). The 14 free-energy barriers to a layer's decomposition on metals were 51% off, mostly too high, which misses, and is no better than guessing one value for all (rev-vdW-DF2 was 50% off, and misses). The worst was four times too high, in a perfect layer that left its fragments no free site, and 3 more layers gave no value. The 10 chances that a precursor reacts at a collision were 4.2 decades off, too high in 8, which misses, and is no better than guessing one value for all (rev-vdW-DF2 was 4.0 decades off, too high in 8, and misses). About half of those references are our estimates from the dose that saturates a face, whereas the calculation is for its best site. The 12 chances that H₂ or CH₄ reacts at a collision with a metal were 1.6 decades off, too high in 12, which passes (rev-vdW-DF2 was 1.0 decades off, too high in 10, and passes). The 43 full layers' densities were 27% off, which misses. On metals the outcome was right for 42 of 43 molecules that react on heating, and 18 of 27 that leave whole, which misses. Another 5 of its slowest cases hadn't ended. No rate was checked for a precursor of Mo, Ru or Hf, on a native oxide, or for any precursor on a layer.", "Outside the rates, energies are electronic ones, extrapolated to no smearing, with no zero-point, thermal or entropy terms and no spin–orbit coupling. They hold for this slab and coverage, and the slab's size wasn't varied for this case.", "The layer is one small, perfect patch, and its neighbours' rearranging adds noise to every energy. A molecule beside a gap, a step or an earlier loss may go much sooner. One that has made further bonds to the face or to its neighbours, which this layer leaves out, may go much later.", "These are calculated steps on ideal slabs, and no forecast of whether or where a film grows, even where the methods agree. A rule that we built on such steps called 22 of 50 published cases of selective deposition rightly (44%), where always saying “no selectivity” gets 25."], "doubts": ["Some of these results are doubtful; see the notes after them."], "binding": {"value": {"quantity": "adsorption energy, which is negative where it binds. With its sign turned it's the barrier to desorption, if none lies in the way of adsorption", "eV": {"r²SCAN+rVV10": -0.08, "optB88-vdW": -0.1, "rev-vdW-DF2": -0.08, "RPBE": 0.0}, "agreement": "The slab's 3 methods with dispersion agree on the sign, and span 0.02 eV, about a value near zero."}, "held_by": "no bond or hydrogen bond, going by distances", "shortest_distances_Å": {"its H to the face's O": 2.44}, "states": {"the surface alone": {"bonded_neighbours_Å": {"H139": "C133 1.09", "O153": "S150 1.45"}, "bader_charges_e": {"H139": 0.1, "O153": -1.4}, "work_function_eV": 3.09, "dipole_e_Å": 1.6}, "the free molecule": {"bonded_neighbours_Å": {"H157": "H158 0.74"}, "bader_charges_e": {"H157": 0.0}, "homo_lumo_gap_eV": {"r²SCAN+rVV10": 10.91}}, "the bound molecule": {"bonded_neighbours_Å": {"H139": "C133 1.09", "O153": "S150 1.45", "H157": "H158 0.75"}, "bader_charges_e": {"H139": 0.09, "O153": -1.4, "H157": 0.04, "sum over the atoms from the gas": 0.0}, "work_function_eV": 3.12, "dipole_e_Å": 1.57}}, "vibrations": {"method": "r²SCAN+rVV10, harmonic, with imaginary wavenumbers written as negative", "moving_atoms": "H2", "zero_point_energy_less_the_reactants_eV": 0.06, "wavenumbers_per_cm": [4348, 386, 360, 191, 88, 47]}, "positions_Å": "C133 1.54 5.10 16.97; H139 2.54 4.73 17.18; S150 2.61 1.72 16.34; O153 3.68 2.65 16.65; H157 4.18 3.42 18.91; H158 4.40 3.66 19.58"}, "reactions": [{"sort": "the group's replacement by the co-reactant", "equation": "CH₃O₃S* + H₂ → MeSO₃H + H*", "reacting_bonds": {"where_the_path's_search_began": "at a W atom bonded to one O and ten W, for the third molecule that was tried", "bonds_to_form": ["H158–O95"], "bonds_to_break": ["H157–H158"], "pairs_that_the_search_drew_together": ["H157–W73"], "bonds_free_to_break_or_stay": ["O95–W73", "O96–W77"]}, "outcome": "One saddle was found on the path.", "doubts": ["Some of these results are doubtful; see the notes after them."], "values": [{"quantity": "barrier, from the bound molecule to the highest saddle", "eV": {"r²SCAN+rVV10": 1.09, "optB88-vdW": 1.15, "rev-vdW-DF2": 1.08, "RPBE": 0.96}, "agreement": "The slab's 3 methods with dispersion span 0.07 eV, or 6% of r²SCAN+rVV10's value."}, {"quantity": "energy of the highest saddle, from the reactants apart", "eV": {"r²SCAN+rVV10": 1.01, "optB88-vdW": 1.05, "rev-vdW-DF2": 1.0, "RPBE": 0.97}, "agreement": "The slab's 3 methods with dispersion agree on the sign, and span 0.05 eV, or 5% of r²SCAN+rVV10's value. RPBE, without dispersion, has the same sign as r²SCAN+rVV10."}, {"quantity": "reaction energy with all the products on the surface, from the reactants apart", "eV": {"r²SCAN+rVV10": 0.57, "optB88-vdW": 0.68, "rev-vdW-DF2": 0.62, "RPBE": 0.49}, "agreement": "The slab's 3 methods with dispersion agree on the sign, and span 0.11 eV, or 19% of r²SCAN+rVV10's value. RPBE, without dispersion, has the same sign as r²SCAN+rVV10."}, {"quantity": "reaction energy with the by-product in the gas, from the reactants apart", "eV": {"r²SCAN+rVV10": 1.38, "optB88-vdW": 1.34, "rev-vdW-DF2": 1.09, "RPBE": -0.86}, "agreement": "The slab's 3 methods with dispersion agree on the sign, and span 0.29 eV, or 21% of r²SCAN+rVV10's value. RPBE, without dispersion, has the opposite sign to r²SCAN+rVV10."}, {"quantity": "desorption energy of the by-product, which includes the surface's relaxation afterwards, with no barrier searched for", "eV": {"r²SCAN+rVV10": 0.8, "optB88-vdW": 0.66, "rev-vdW-DF2": 0.47, "RPBE": -1.35}, "agreement": "The slab's 3 methods with dispersion agree on the sign, and span 0.33 eV, or 41% of r²SCAN+rVV10's value. RPBE, without dispersion, has the opposite sign to r²SCAN+rVV10."}], "states": [{"state": "the path's start", "is": "a minimum", "energy_eV": 0.34, "lengths_Å": {"H158–O95": 2.17, "H157–H158": 0.82, "H157–W73": 1.89, "O95–W73": 4.05, "O96–W77": 2.14}, "other_bonds_since_the_reactants": "W73–H158 formed"}, {"state": "the saddle", "is": "a saddle", "energy_eV": 1.01, "lengths_Å": {"H158–O95": 1.05, "H157–H158": 1.32, "H157–W73": 1.75, "O95–W73": 3.64, "O96–W77": 2.38}, "angles_deg": {"H157–H158–O95": 149, "W73–O95–H158": 5}, "imaginary_wavenumber_per_cm": 414, "bonded_neighbours_Å": {"W73": "H157 1.75, 10 W at 2.64 to 3.17", "W77": "O96 2.38, 10 W at 2.72 to 3.20", "O95": "H158 1.05, S94 1.54", "O96": "S94 1.45, W77 2.38", "H157": "W73 1.75", "H158": "O95 1.05"}, "bader_charges_e": {"W73": 0.21, "W77": 0.24, "O95": -1.3, "O96": -1.4, "H157": -0.44, "H158": 0.57}, "work_function_eV": 3.05, "dipole_e_Å": 1.64}, {"state": "the path's end", "is": "a minimum", "energy_eV": 0.57, "lengths_Å": {"H158–O95": 1.0, "H157–H158": 3.47, "H157–W73": 1.85, "O95–W73": 4.1, "O96–W77": 2.42}, "bonded_neighbours_Å": {"W73": "H157 1.85, 10 W at 2.61 to 3.17", "W77": "H157 1.98, O96 2.42, 10 W at 2.71 to 3.20", "O95": "H158 1.00, S94 1.56", "O96": "S94 1.45, W77 2.42", "H157": "W73 1.85, W77 1.98, W74 2.00", "H158": "O95 1.00"}, "bader_charges_e": {"W73": 0.2, "W77": 0.3, "O95": -1.33, "O96": -1.4, "H157": -0.47, "H158": 0.68}, "work_function_eV": 2.93, "dipole_e_Å": 1.74, "other_bonds_since_the_reactants": "W74–H157 and W77–H157 formed"}, {"state": "the surface after the step", "is": "a minimum", "lengths_Å": {"H157–W73": 1.89}, "bonded_neighbours_Å": {"W73": "H157 1.89, 10 W at 2.63 to 3.18", "W77": "H157 1.89, 10 W at 2.64 to 3.16", "H157": "W73 1.89, W77 1.89"}, "bader_charges_e": {"W73": 0.21, "W77": 0.17, "H157": -0.46}, "work_function_eV": 3.03, "dipole_e_Å": 1.65, "other_bonds_since_the_reactants": "W77–H157 formed"}, {"state": "the leaving gas", "is": "a molecule of CH₄SO₃", "lengths_Å": {"H158–O95": 0.97}, "bonded_neighbours_Å": {"O95": "H158 0.97, S94 1.61", "O96": "S94 1.42", "H158": "O95 0.97"}, "bader_charges_e": {"O95": -1.24, "O96": -1.37, "H158": 0.62}, "homo_lumo_gap_eV": {"r²SCAN+rVV10": 7.48}}], "vibrations_at_its_top": {"method": "r²SCAN+rVV10, harmonic, with imaginary wavenumbers written as negative", "moving_atoms": "CH6O4S", "zero_point_energy_less_the_reactants_eV": 0.13, "wavenumbers_per_cm": [3200, 3165, 3115, 3061, 2307, 1922, 1466, 1453, 1355, 1333, 1275, 1124, 1097, 1056, 1016, 984, 918, 895, 758, 685, 593, 528, 494, 455, 413, 366, 363, 334, 293, 220, 162, 145, 120, 91, 63, -412]}, "positions_Å": {"the saddle": "W73 7.55 3.27 12.56; W77 10.04 4.39 12.71; C93 8.74 5.19 17.31; S94 9.67 4.04 16.34; O95 8.59 2.98 16.04; O96 10.11 4.62 15.09; O97 10.67 3.51 17.21; H98 8.16 4.58 18.00; H99 8.11 5.74 16.63; H100 9.43 5.82 17.85; H157 7.97 4.00 14.10; H158 8.26 3.15 15.07", "the surface after the step": "W73 7.58 3.27 12.58; W77 10.01 4.40 12.62; H157 8.79 3.80 13.93"}, "notes_on_the_results": {"doubts": ["The path's start lies 0.41 eV above the adsorbed complex. No path up to it was converged, so a higher saddle may lie there."]}}], "rates": {"about": "Rates are by transition-state theory, from each named method's energies on r²SCAN+rVV10's structures, with a value for each temperature. The spread is the range of the methods' logarithms. rev-vdW-DF2 and optB88-vdW are close kin, so their agreement shows little. Gases are ideal, with their translation, rigid rotation, symmetry number and spin. Calculated vibrations are r²SCAN+rVV10's harmonic ones, of the whole molecule and of the surface's light atoms that it engages. A small imaginary one counts as real, and any under 50 cm⁻¹ is raised to that. Every site is taken to cover 0.2 nm², to match the calculated one, to ignore its neighbours and to trap each molecule that strikes it while it's empty. Desorption follows from that by detailed balance. “At once” marks a constant over kT/h, about 10¹³ s⁻¹, where this theory fails and no spread is given. A reaction's rate is how fast an unreacted site is converted for good, if that were its only reaction. A layer's group that leaves as a molecule counts as lost only once it's in the gas. The rate includes the wait for a molecule, so it can't exceed the collisions, and methods that all reach that limit may still differ on the barrier. Tunnelling, other conformers and a weakly bound molecule's free gliding are left out, so the spread isn't the whole error. These are single steps on an ideal face, and not rates of growth.", "celsius": [150, 250, 350, 450], "gas_pressure_Pa": 10, "log10_collisions_with_a_site_per_second": [5.3, 5.2, 5.2, 5.1], "the_whole_molecule": {"vibrations": "calculated", "entropy_of_adsorption_J_per_mol_K_at_250_C_and_1_bar": -71, "desorption": {"log10_prefactor_per_second_at_250_C": 12.7, "arrhenius_activation_energy_eV_at_250_C": {"optB88-vdW": 0.01}, "log10_rate_constant_per_second": {"r²SCAN+rVV10": [12.9, 12.9, 12.8, 12.8], "rev-vdW-DF2": [12.9, 12.9, 12.8, 12.8], "optB88-vdW": [12.6, 12.7, 12.7, 12.6], "spread": [0.3, 0.2, 0.1, 0.2]}}, "log10_share_of_sites_taken_if_it_did_not_react": {"r²SCAN+rVV10": [-7.7, -7.7, -7.7, -7.7], "rev-vdW-DF2": [-7.6, -7.7, -7.7, -7.6], "optB88-vdW": [-7.4, -7.4, -7.5, -7.5], "spread": [0.3, 0.3, 0.2, 0.2]}}, "reactions": [{"equation": "CH₃O₃S* + H₂ → MeSO₃H + H*", "vibrations": "calculated", "over_its_transition_state_from_the_bound_molecule": {"log10_prefactor_per_second_at_250_C": 11.1, "arrhenius_activation_energy_eV_at_250_C": {"r²SCAN+rVV10": 1.09, "rev-vdW-DF2": 1.08, "optB88-vdW": 1.15}, "log10_rate_constant_per_second": {"r²SCAN+rVV10": [-1.9, 0.6, 2.3, 3.5], "rev-vdW-DF2": [-1.8, 0.7, 2.3, 3.5], "optB88-vdW": [-2.7, 0.0, 1.8, 3.0], "spread": [0.9, 0.7, 0.5, 0.5]}}, "log10_reverse_rate_constant_per_second": {"r²SCAN+rVV10": [8.6, 9.5, 10.1, 10.5], "rev-vdW-DF2": [9.3, 10.0, 10.5, 10.9], "optB88-vdW": [9.4, 10.1, 10.6, 11.0], "spread": [0.8, 0.6, 0.5, 0.5]}, "desorption_of_its_by_product": {"log10_prefactor_per_second_at_250_C": 18.7, "arrhenius_activation_energy_eV_at_250_C": {"r²SCAN+rVV10": 0.7}, "log10_rate_constant_per_second": {"r²SCAN+rVV10": [10.3, 11.9, 13.0, "at once"], "rev-vdW-DF2": ["at once", "at once", "at once", "at once"], "optB88-vdW": [12.0, "at once", "at once", "at once"]}}, "log10_chance_that_a_colliding_molecule_reacts_before_it_leaves": {"r²SCAN+rVV10": [-14.8, -12.3, -10.6, -9.3], "rev-vdW-DF2": [-14.7, -12.2, -10.5, -9.3], "optB88-vdW": [-15.3, -12.7, -10.9, -9.6], "spread": [0.6, 0.5, 0.4, 0.3]}, "log10_rate_per_site_per_second": {"r²SCAN+rVV10": [-9.5, -7.1, -5.4, -4.2], "rev-vdW-DF2": [-9.4, -7.0, -5.3, -4.1], "optB88-vdW": [-10.0, -7.5, -5.7, -4.5], "spread": [0.6, 0.5, 0.4, 0.4]}}]}, "notes_on_the_results": {"doubts": ["The layer is crowded, in that its weakest molecule gains 2.0 eV less than a lone one in r²SCAN+rVV10. Any one molecule's loss can relieve that, so a fast loss may only thin the layer."]}, "run_times": ["r²SCAN+rVV10 relaxation, with the learned potential PET-MAD choosing the steps, 6 runs (149 to 158 atoms): 161 to 1,367 s each on 16 vCPUs (AMD EPYC, Intel Xeon).", "r²SCAN+rVV10 single point, with a search for lower electronic states, 9 runs (149 to 158 atoms): 1,000 to 3,997 s each on 16 vCPUs (AMD EPYC, Intel Xeon).", "r²SCAN+rVV10 relaxation of a molecule in the DFT code, with the learned potential PET-MAD choosing the steps, 2 runs (2 to 9 atoms): 13 to 59 s each on 8 vCPUs (AMD EPYC, Intel Xeon).", "r²SCAN+rVV10 single point of a molecule in the DFT code, with a search for lower electronic states, 2 runs (2 to 9 atoms): 18 to 43 s each on 8 vCPUs (AMD EPYC, Intel Xeon).", "search for the step's paths with the learned potential PET-MAD and D3(BJ) (158 atoms): 4,348 s on 32 vCPUs (Intel Xeon).", "r²SCAN+rVV10 search for saddles and their ends in the DFT code, with the learned potential PET-MAD choosing the steps (158 atoms): 1,822 s on 16 vCPUs (AMD EPYC).", "anneals by molecular dynamics, and relaxations with a learned potential, and not DFT (149 atoms): 45 s on one shared H100.", "rev-vdW-DF2 single point of a molecule in the DFT code, with a search for lower electronic states, 2 runs (2 to 9 atoms): 10 to 67 s each on 8 vCPUs (AMD EPYC, Intel Xeon).", "optB88-vdW single point of a molecule in the DFT code, with a search for lower electronic states, 2 runs (2 to 9 atoms): 10 to 66 s each on 8 vCPUs (AMD EPYC, Intel Xeon).", "RPBE single point of a molecule in the DFT code, with a search for lower electronic states, 2 runs (2 to 9 atoms): 6 to 41 s each on 8 vCPUs (AMD EPYC, Intel Xeon).", "rev-vdW-DF2 single point, with a search for lower electronic states (156 atoms): 529 s on 16 vCPUs (AMD EPYC).", "optB88-vdW single point, with a search for lower electronic states (156 atoms): 774 s on 16 vCPUs (Intel Xeon).", "RPBE single point, with a search for lower electronic states (156 atoms): 580 s on 16 vCPUs (AMD EPYC).", "rev-vdW-DF2 single points on 4 structures in the DFT code, with a search for lower electronic states (158 atoms): 2,562 s on 16 vCPUs (AMD EPYC).", "optB88-vdW single points on 4 structures in the DFT code, with a search for lower electronic states (158 atoms): 2,118 s on 16 vCPUs (AMD EPYC).", "RPBE single points on 4 structures in the DFT code, with a search for lower electronic states (158 atoms): 3,103 s on 16 vCPUs (AMD EPYC).", "r²SCAN+rVV10 force constants by finite differences in the DFT code, 7 runs (149 to 158 atoms): 270 to 10,702 s each on 16 vCPUs (AMD EPYC, Intel Xeon).", "r²SCAN+rVV10 force constants by finite differences in the DFT code, 2 runs (2 to 9 atoms): 25 to 1,006 s each on 8 vCPUs (AMD EPYC, Intel Xeon)."]}